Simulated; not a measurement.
{"formula": "CuFeS2", "space_group": "I-42d", "property": "the optical frequencies, with the atoms that move in each", "method": {"name": "lattice dynamics at Γ, starting from the crystal as relaxed in r²SCAN", "program": "our DFT code", "run_in": "r²SCAN", "as_run": ["Our DFT code calculated the vibrations at Γ from displacements in r²SCAN, for the relaxed crystal, in its magnetic order."], "in_general": "The harmonic frequencies at the zone centre of the primitive cell are calculated in the ground state's own method and magnetic order, for a metal or an insulator. They leave out the longitudinal shift, anharmonicity and the rest of the zone, so they can't show that a crystal is stable. Against 15 or more crystals' measurements, r²SCAN's and HSE06's highest frequency was typically 2 or 3% off, more if soft. Our DFT code gives the force constants, or VASP the forces on displaced atoms, from which our own scripts take them. The scripts impose the crystal's symmetry and the acoustic sum rule, and find the modes."}, "notes": ["Our DFT code calculated the vibrations at Γ from displacements in r²SCAN, for the relaxed crystal, in its magnetic order."], "structure": {"cell": {"a": 5.262, "c": 10.398}, "sites": [["Cu", "4a", 0, 0, 0], ["Fe", "4b", 0, 0, 0.5], ["S", "8d", 0.2548, 0.25, 0.125]], "relaxed_in": "r²SCAN", "starting_structure": "a measured one from the Crystallography Open Database"}, "values": {"lowest_optical_vibration_at_Γ_in_cm⁻¹": 83, "highest_vibration_at_Γ_without_the_longitudinal_shift_in_cm⁻¹": 361}, "notes_on_the_results": {"notes": ["Optical vibrations at Γ in cm⁻¹, each with the element that has the largest share of its kinetic energy: 83 (×2, 74% Cu), 98 (45% Cu), 99 (64% Cu), 111 (×2, 53% Fe), 182 (×2, 49% Cu), 196 (52% Fe), 266 (75% S), 269 (×2, 77% S), 291 (100% S), 301 (100% S), 323 (×2, 62% S), 337 (100% S), 343 (72% S), 350 (×2, 69% S), 361 (73% S). In a polar crystal these are the transverse frequencies.", "Each element's frequency in cm⁻¹, if one of its atoms moved in every primitive cell, all in step, with the other atoms held, as a root mean square over sites and directions: Cu 141, Fe 221 and S 282. The root mean square of all the frequencies at Γ, with the three acoustic ones as zero, is 239 cm⁻¹."]}, "run_times": {"this_calculation": ["Our DFT code, r²SCAN finite-difference Γ-point phonons with their ground state (8 atoms, 245 k-points, spin-polarised): 5.0 min on 16 vCPUs (AMD EPYC)."]}}